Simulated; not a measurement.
{"series": "Ag on In's site in different crystals", "what_changes": "the host, in order of its band gap", "about": "These values are gathered from the members' own records, and the series may have further members that aren't given here. A pair of members is compared in the methods that have both. The methods disagree on it if two put it in opposite orders, each by more than any stated margin, and it's otherwise too close to tell if one is within that margin. Signs are counted likewise. A percentage is null where the mean size is within the margin. Agreement between methods doesn't show that they're right.", "quantities": [{"quantity": "the donor level, at which it stops being positive, in eV below the conduction-band bottom", "methods_and_checks": ["Each member is one guest atom in a supercell at one k-point, corrected for the cell's size, and usually by a larger cell in r²SCAN, which in narrow gaps has four. With VASP its structures were searched for in PBEsol and relaxed in r²SCAN, with rVV10 where that is named. The hybrids HSE06 and DD-RSH-CAM, in our DFT code, start mainly from those and from each other's, and r²SCAN's levels are set against HSE06's band edges, so the three aren't independent. Spin–orbit coupling is left out. Where an element has several sites, members may be on different ones. A value that isn't settled is left out, and the members' own records have further doubts. On 104 measured levels r²SCAN was 14% of the gap off on average, which passed our mark. It missed on 3d metals on a site and in Ge. On 105 measured levels HSE06 was 13% of the gap off on average, which passed our mark. It missed on 3d metals on a site, on interstitials and in Ge. On 98 measured levels DD-RSH-CAM was 16% of the gap off on average, which passed our mark. It missed on 3d metals on a site, on interstitials, in Ge, on single acceptors, on interstitial hydrogen and on 3d metals. The tests of the method as it's run here weren't blind: the calculation, and our rules for which values count, were refined after results on those cases had been seen, though nothing was fitted to them. In earlier blind tests against measurement, all three passed our mark on hydrogen and missed it on single donors, and r²SCAN passed it on 3d metals and missed it on single acceptors. A level in the gap is never negative, so the tally of signs says nothing here."], "members": [{"member": "InN (P6_3mc)", "note": "It is (+2/0) in HSE06. A hydrogen-like model gives it in DD-RSH-CAM. It isn't settled in r²SCAN.", "HSE06": 0.07, "DD-RSH-CAM": 0.0}, {"member": "InSb (F-43m)", "note": "None is counted, though there may be one, in each method."}, {"member": "InAs (F-43m)", "note": "None was found in r²SCAN+rVV10. It isn't settled in HSE06 and DD-RSH-CAM."}, {"member": "In3AlAs4 (P-43m)", "note": "None was found in HSE06 and DD-RSH-CAM. None is counted, though there may be one, in r²SCAN+rVV10."}, {"member": "InP (F-43m)", "note": "None was found in HSE06 and DD-RSH-CAM. None is counted, though there may be one, in r²SCAN+rVV10."}, {"member": "In2O3 (Ia-3)", "r²SCAN": 1.43, "HSE06": 1.87, "DD-RSH-CAM": 2.07}, {"member": "ZnInGaO4 (R3m)", "r²SCAN": 1.95, "HSE06": 2.26, "DD-RSH-CAM": 2.87}, {"member": "InAlP2 (P-4m2)", "note": "None is counted, though there may be one, in r²SCAN.", "HSE06": 2.15, "DD-RSH-CAM": 2.18}, {"member": "InAl3P4 (P-43m)", "r²SCAN": 2.1, "HSE06": 2.2, "DD-RSH-CAM": 2.21}, {"member": "InAl7N8 (Cm)", "r²SCAN": 3.22, "HSE06": 3.47, "DD-RSH-CAM": 3.55}], "agreement": {"margin": 0.05, "all methods": {"on_each_member's_sign": {"agree": 5, "disagree": 0, "too_close_to_tell": 1}, "on_each_pair's_order": {"agree": 13, "disagree": 1, "too_close_to_tell": 1}}, "DD-RSH-CAM against HSE06": {"on_each_member's_sign": {"agree": 5, "disagree": 0, "too_close_to_tell": 1}, "on_each_pair's_order": {"agree": 14, "disagree": 0, "too_close_to_tell": 1}, "mean_difference": 0.143, "mean_absolute_difference_as_percent_of_the_mean_size": 8.3, "mean_absolute_difference_in_changes_between_members_as_percent_of_their_mean_size": 22.1}, "r²SCAN against HSE06": {"on_each_member's_sign": {"agree": 4, "disagree": 0}, "on_each_pair's_order": {"agree": 5, "disagree": 1}, "mean_difference": -0.275, "mean_absolute_difference_as_percent_of_the_mean_size": 11.2, "mean_absolute_difference_in_changes_between_members_as_percent_of_their_mean_size": 22.2}}}, {"quantity": "the acceptor level, at which it turns negative, in eV above the valence-band top", "methods_and_checks": ["Each member is one guest atom in a supercell at one k-point, corrected for the cell's size, and usually by a larger cell in r²SCAN, which in narrow gaps has four. With VASP its structures were searched for in PBEsol and relaxed in r²SCAN, with rVV10 where that is named. The hybrids HSE06 and DD-RSH-CAM, in our DFT code, start mainly from those and from each other's, and r²SCAN's levels are set against HSE06's band edges, so the three aren't independent. Spin–orbit coupling is left out. Where an element has several sites, members may be on different ones. A value that isn't settled is left out, and the members' own records have further doubts. On 104 measured levels r²SCAN was 14% of the gap off on average, which passed our mark. It missed on 3d metals on a site and in Ge. On 105 measured levels HSE06 was 13% of the gap off on average, which passed our mark. It missed on 3d metals on a site, on interstitials and in Ge. On 98 measured levels DD-RSH-CAM was 16% of the gap off on average, which passed our mark. It missed on 3d metals on a site, on interstitials, in Ge, on single acceptors, on interstitial hydrogen and on 3d metals. The tests of the method as it's run here weren't blind: the calculation, and our rules for which values count, were refined after results on those cases had been seen, though nothing was fitted to them. In earlier blind tests against measurement, all three passed our mark on hydrogen and missed it on single donors, and r²SCAN passed it on 3d metals and missed it on single acceptors. A level in the gap is never negative, so the tally of signs says nothing here."], "members": [{"member": "InN (P6_3mc)", "note": "None was found in DD-RSH-CAM. None is counted, though there may be one, in r²SCAN and HSE06."}, {"member": "InSb (F-43m)", "note": "It is probably shallower than is given in r²SCAN+rVV10. It isn't settled in HSE06 and DD-RSH-CAM.", "r²SCAN+rVV10": 0.12}, {"member": "InAs (F-43m)", "note": "It is probably shallower than is given in r²SCAN+rVV10. It isn't settled in HSE06 and DD-RSH-CAM.", "r²SCAN+rVV10": 0.17}, {"member": "In3AlAs4 (P-43m)", "note": "A spread carrier makes it less sure in HSE06 and DD-RSH-CAM. It isn't settled in r²SCAN+rVV10.", "HSE06": 0.35, "DD-RSH-CAM": 0.39}, {"member": "InP (F-43m)", "note": "A spread carrier makes it less sure in DD-RSH-CAM. It isn't settled in r²SCAN+rVV10.", "HSE06": 0.32, "DD-RSH-CAM": 0.39}, {"member": "In2O3 (Ia-3)", "r²SCAN": 2.22, "HSE06": 1.92, "DD-RSH-CAM": 2.3}, {"member": "ZnInGaO4 (R3m)", "r²SCAN": 2.11, "HSE06": 1.81, "DD-RSH-CAM": 2.65}, {"member": "InAlP2 (P-4m2)", "note": "It isn't settled in r²SCAN.", "HSE06": 0.51, "DD-RSH-CAM": 0.6}, {"member": "InAl3P4 (P-43m)", "note": "It isn't settled in r²SCAN.", "HSE06": 0.73, "DD-RSH-CAM": 0.84}, {"member": "InAl7N8 (Cm)", "note": "It isn't settled in r²SCAN.", "HSE06": 1.72, "DD-RSH-CAM": 2.26}], "agreement": {"margin": 0.05, "all methods": {"on_each_member's_sign": {"agree": 7, "disagree": 0}, "on_each_pair's_order": {"agree": 18, "disagree": 1, "too_close_to_tell": 2}}, "DD-RSH-CAM against HSE06": {"on_each_member's_sign": {"agree": 7, "disagree": 0}, "on_each_pair's_order": {"agree": 18, "disagree": 1, "too_close_to_tell": 2}, "mean_difference": 0.296, "mean_absolute_difference_as_percent_of_the_mean_size": 28.1, "mean_absolute_difference_in_changes_between_members_as_percent_of_their_mean_size": 40.6}, "r²SCAN against HSE06": {"on_each_member's_sign": {"agree": 2, "disagree": 0}, "on_each_pair's_order": {"agree": 1, "disagree": 0}, "mean_difference": 0.3, "mean_absolute_difference_as_percent_of_the_mean_size": 16.1, "mean_absolute_difference_in_changes_between_members_as_percent_of_their_mean_size": 0.0}}}, {"quantity": "formation energy from the elements at 0 K, with the Fermi level in mid-gap, in eV", "methods_and_checks": ["The guest comes from its element at 0 K, and any atom that it replaces returns to its own, so no compound limits their chemical potentials. The Fermi level is in the middle of HSE06's gap, and each method has its own lowest charge there. The elements have r²SCAN's structures and magnetic orders in each method, but for weak moments and moves worth under 0.05 eV, and any change that r²SCAN found in a larger supercell is added in each. Unless it's noted otherwise, the r²SCAN and rev-vdW-DF2 values are VASP's, shifted by our DFT code's difference from it on single points in r²SCAN. The HSE06 value comes from the same code and supercells as its levels, with no dispersion forces. The rev-vdW-DF2 value comes from single points in VASP on r²SCAN's structures and spins, at each charge within 0.5 eV of the lowest in r²SCAN. HSE06's and rev-vdW-DF2's formation energies haven't been checked against measurements."], "members": [{"member": "InN (P6_3mc)", "note": "The charge in mid-gap is +1 in r²SCAN, +2 in HSE06, +2 in rev-vdW-DF2.", "r²SCAN": 4.33, "HSE06": 4.41, "rev-vdW-DF2": 3.98}, {"member": "InSb (F-43m)", "r²SCAN+rVV10": 1.9, "rev-vdW-DF2": 1.54}, {"member": "InAs (F-43m)", "r²SCAN+rVV10": 2.61, "rev-vdW-DF2": 2.27}, {"member": "In3AlAs4 (P-43m)", "r²SCAN+rVV10": 2.32, "HSE06": 2.29, "rev-vdW-DF2": 1.86}, {"member": "InP (F-43m)", "r²SCAN+rVV10": 2.45, "HSE06": 2.5}, {"member": "In2O3 (Ia-3)", "note": "The charge in mid-gap is 0 in r²SCAN, 0 in HSE06, +1 in rev-vdW-DF2.", "r²SCAN": 5.06, "HSE06": 5.29, "rev-vdW-DF2": 4.58}, {"member": "ZnInGaO4 (R3m)", "r²SCAN": 5.1, "HSE06": 5.45, "rev-vdW-DF2": 4.71}, {"member": "InAlP2 (P-4m2)", "note": "The charge in mid-gap is −1 in r²SCAN, −2 in HSE06.", "r²SCAN": 2.19, "HSE06": 2.12}, {"member": "InAl3P4 (P-43m)", "r²SCAN": 2.41, "HSE06": 2.47}, {"member": "InAl7N8 (Cm)", "r²SCAN": 4.23, "HSE06": 4.34}], "agreement": {"margin": 0.1, "all methods": {"on_each_member's_sign": {"agree": 10, "disagree": 0}, "on_each_pair's_order": {"agree": 20, "disagree": 0, "too_close_to_tell": 2}}, "r²SCAN against HSE06": {"on_each_member's_sign": {"agree": 6, "disagree": 0}, "on_each_pair's_order": {"agree": 13, "disagree": 0, "too_close_to_tell": 2}, "mean_difference": -0.127, "mean_absolute_difference_as_percent_of_the_mean_size": 3.7, "mean_absolute_difference_in_changes_between_members_as_percent_of_their_mean_size": 10.5}, "rev-vdW-DF2 against HSE06": {"on_each_member's_sign": {"agree": 4, "disagree": 0}, "on_each_pair's_order": {"agree": 6, "disagree": 0}, "mean_difference": -0.578, "mean_absolute_difference_as_percent_of_the_mean_size": 13.2, "mean_absolute_difference_in_changes_between_members_as_percent_of_their_mean_size": 11.7}, "r²SCAN+rVV10 against HSE06": {"on_each_member's_sign": {"agree": 2, "disagree": 0}, "on_each_pair's_order": {"agree": 1, "disagree": 0}, "mean_difference": -0.01, "mean_absolute_difference_as_percent_of_the_mean_size": 1.7, "mean_absolute_difference_in_changes_between_members_as_percent_of_their_mean_size": 38.1}}}]}